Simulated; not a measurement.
{"formula": "ScNi", "space_group": "Pm-3m", "property": "relaxed structure and formation energy", "method": {"name": "r²SCAN", "program": "dft", "known_error": "On alloys and other crystals with few anions or none in our tests, it missed measured formation enthalpies by 0.05 eV per atom and volumes by 1.5% on average."}, "notes": ["A learned potential took the relaxation's first steps, and DFT finished it. No distortion of lower symmetry was looked for, except any that an order of spins or orbitals brings, so the crystal may be unstable against one.", "The hull is built from a list of measured and predicted phases of these elements, in the same method. Most of those were relaxed by a learned potential and then loosely by DFT, which in a few left the potential's cell as it was.", "In our tests the cohesive energies of 22 transition metals missed by 0.4 eV per atom on average, and a compound carries its elements' errors in proportion.", "The states at the Fermi level are averaged over about 0.1 eV."], "values": {"formation_energy_eV_per_atom": -0.466, "energy_above_hull_meV_per_atom": 0, "cohesive_energy_eV_per_atom": 4.81, "band_gap_eV": 0.0, "states_at_fermi_level_per_eV_per_atom": 0.65, "unenhanced_sommerfeld_coefficient_mJ_per_K2_per_mol_of_atoms": 1.54, "density_g_per_cm3": 5.53, "volume_Å3_per_atom": 15.57, "magnetic_order": "none", "dimensions_of_bonding": 3, "is_polar": false, "nearest_neighbours_Å": {"Sc–Ni": 2.72}, "neighbours": {"Sc": "8 Ni at 2.72 Å and 6 Sc at 3.15 Å", "Ni": "8 Sc at 2.72 Å and 6 Ni at 3.15 Å"}, "lowest_mixture_of_other_formulas": [{"formula": "Sc6Ni5", "space_group": "Immm", "share_of_atoms": 0.786, "formation_energy_eV_per_atom": -0.399, "structure_is_from": "Alexandria"}, {"formula": "ScNi2", "space_group": "Fd-3m", "share_of_atoms": 0.214, "formation_energy_eV_per_atom": -0.488, "structure_is_from": "the Materials Project"}], "energy_above_that_mixture_meV_per_atom": -48}, "measured": ["Measured at an unlisted temperature: a = 3.171 Å (Transactions of the Metallurgical Society of AIME 224, 1082, 1962; COD 1523178). The relaxed volume is 2.4% smaller.", "The measured enthalpy of formation is −0.463 ± 0.024 eV per atom, by direct synthesis calorimetry, taken here to be of the form with space group Pm-3m (Selhaoui and Kleppa, Journal of Alloys and Compounds, 1993).", "A measured enthalpy of formation is usually for about 298 K, and from the elements in their standard states. It includes zero-point motion and the heat that the compound and its elements take up from 0 K, which a calculated formation energy leaves out.", "Measured: formation enthalpy -89.3 kJ/mol, or -0.463 eV per atom (give or take 0.024, by direct synthesis calorimetry).", "Measured: formation enthalpy -89.3 kJ/mol (give or take 0.024, by direct synthesis calorimetry).", "Measured: volume 15.94 Å³/atom (diffraction)."], "structure": {"cell": {"a": 3.146}, "sites": [["Sc", "1a", 0, 0, 0], ["Ni", "1b", 0.5, 0.5, 0.5]], "relaxed_in": "r²SCAN", "before_relaxation": {"source": "a measured one from the Crystallography Open Database", "space_group": "Pm-3m", "cell": {"a": 3.171}, "sites": [["Sc", "1a", 0, 0, 0], ["Ni", "1b", 0.5, 0.5, 0.5]]}}, "notes_on_the_results": {"notes": ["The formation energy is relative to hcp Sc (ferromagnetic in r²SCAN, unlike the real metal; the moments lower it by about 40 meV per atom) and ferromagnetic fcc Ni.", "Another structure of this formula, one built by analogy with a form of LuNi, in space group Pnma, lies 20 meV per atom above the crystal.", "The relaxed crystal is itself among the listed phases, one from the Materials Project, and the Materials Project or the COD lists a sample in its space group.", "No lower state came from starting with parallel or opposed spins."]}, "run_times": {"relaxation_and_ground_state": ["r²SCAN single point, 9 runs: from 1 s (2 atoms, 2,048 k-points, light settings) to 31 s (4 atoms, 1,024 k-points, spin-polarised, light settings) on 4 vCPUs, summing to 96 s.", "r²SCAN relaxation, 3 runs (2 atoms, 4 steps): from 14 s to 54 s (both of those: 2,916 k-points, spin-polarised) on 4 vCPUs, summing to 89 s.", "r²SCAN single point with band energies (2 atoms, 1,372 k-points, bands at 231 k-points): 2 s on 4 vCPUs (AMD EPYC).", "Together these used 12 vCPU-minutes."]}}